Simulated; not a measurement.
{"material": "Sb on 6H-SiC(000-1)", "family": "contacts to silicon carbide", "design": {"semiconductor": "6H-SiC", "face": "(000-1)", "contact": "Sb"}, "name": "Sb on 6H-SiC(000-1)", "semiconductor": "6H-SiC", "semiconductor_face": "(000-1)", "contact": "Sb", "contact_structure": "arsenic type", "contact_space_group": "R-3m", "spin": "none, so any magnetic order is left out", "terminating_element": null, "segregated_element": null, "method": "Periodic cells of alternating semiconductor and contact, each with two interfaces and its own orientation of the contact, which takes the strain. The learned potential PET-MAD chose each cell's endings and arrangement. Our DFT code then relaxed all but the semiconductor's middle in r²SCAN (PAW, 480 eV). A barrier joins r²SCAN's Fermi level to the bulk's HSE06 band edges through the electrostatic potential in that middle, with spin–orbit coupling in the valence edge. It is the named face's, and the interface energy is the mean of that face's and the opposite one's. The interface energy is against the bulk semiconductor and the strained contact, whose strain energy is the learned potential's, at the chemical potentials given, which are in the middle of any range that is left free, and against the pure element for any added atoms. That with no reservoir has each cell at the potentials that favour it least, of those that the two crystals allow. A relaxation has settled once its forces are under 0.12 eV/Å and the next step promises under 0.03 eV, or once they are under 0.35 eV/Å and two steps have gained under 0.03 eV.", "check_against_measurements": {"summary": "This method failed its comparison with measurements on such contacts. Against 8 published barriers of cleanly laid or reacted contacts on bare 6H-SiC, it was 0.39 eV off (root mean square), and 0.18 eV too high on average. Seven more, on oxygen-covered 3C-SiC, were 0.71 eV too low. Over all 15, the difference between two contacts was 0.51 eV off, which is worse than the 0.41 eV of predicting none, and had the right sign in only 12 of 23 pairs that differ by 0.2 eV or more. Most compounds, and interface energies, are unchecked. The calculated gaps are 0.11 to 0.14 eV under the measured ones in Hara's thesis (Kyoto University). So these values are this method's, and aren't known to be a real contact's.", "properties": {}}, "notes": ["on this polar face the barrier is rough, as the potential's slope in the semiconductor's middle is followed in a straight line to the face", "every interface is clean and at 0 K; the search lets the outer 3 to 4 Å of each crystal mix, which for a reactive metal can take up most or all of the contact, as that may be only 11 Å thick", "the search is short and can miss the lowest arrangement, and the barriers have no image lowering or band bending", "the k-mesh is shifted to leave out the zone's centre, so states at a band's very edge aren't sampled; a negative barrier means that the Fermi level lies in the band, and its size is rough", "VASP supplied the band edges' small steps from the k-mesh to the true extrema, and the spin–orbit shift", "the search could add or remove outer atoms, so the element that meets the contact needn't be the one that usually ends this face"], "electron_barrier_eV": 1.76, "hole_barrier_eV": 1.15, "hse06_band_gap_eV": 2.91, "interface_energy_J_per_m2": 1.49, "interface_energy_with_no_reservoir_J_per_m2": 1.49, "values_are": "means over the cells", "cells_without_a_result": 0, "barrier_standard_error_eV": 0.16, "barrier_standard_error_is": "from the 0.27 eV by which such a contact's cells usually scatter", "chemical_potentials_against_the_elements_eV": {"Si": -0.36, "C": -0.36, "Sb": 0.0}, "cells": [{"contact_face": "(0001)", "contact_strains_percent": [-6.2, -6.2], "area_angstrom2": 57.4, "formula": "C63Sb29Si63", "electron_barrier_eV": 1.78, "hole_barrier_eV": 1.13, "interface_energy_J_per_m2": 1.37, "rough_electron_barrier_at_the_opposite_face_eV": 0.51, "k_mesh": [4, 4, 1], "largest_force_eV_per_angstrom": 0.116, "relaxation_settled": true, "thickest_mixed_layer_angstrom": 0.0, "contact_atoms": 29, "contact_atoms_over_3.6_angstrom_from_the_semiconductors": 16, "structure_from_the_learned_potential": {"lattice_angstrom": [[6.153, 5.329, 0.0], [-7.692, 2.664, 0.0], [0.71, 0.294, 38.677]], "species": ["Sb", "Sb", "Sb", "Sb", "Sb", "Sb", "Sb", "Si", "Si", "Si", "Si", "Si", "Si", "Si", "C", "C", "C", "C", "C", "C", "C", "Si", "Si", "Si", "Si", "Si", "Si", "Si", "C", "C", "C", "C", "C", "C", "C", "Si", "Si", "Si", "Si", "Si", "Si", "Si", "C", "C", "C", "C", "C", "C", "C", "Si", "Si", "Si", "Si", "Si", "Si", "Si", "C", "C", "C", "C", "C", "C", "C", "Si", "Si", "Si", "Si", "Si", "Si", "Si", "C", "C", "C", "C", "C", "C", "C", "Si", "Si", "Si", "Si", "Si", "Si", "Si", "C", "C", "C", "C", "C", "C", "C", "Si", "Si", "Si", "Si", "Si", "Si", "Si", "C", "C", "C", "C", "C", "C", "C", "Si", "Si", "Si", "Si", "Si", "Si", "Si", "C", "C", "C", "C", "C", "C", "C", "Si", "Si", "Si", "Si", "Si", "Si", "Si", "C", "C", "C", "C", "C", "C", "C", "Sb", "Sb", "Sb", "Sb", "Sb", "Sb", "Sb", "Sb", "Sb", "Sb", "Sb", "Sb", "Sb", "Sb", "Sb", "Sb", "Sb", "Sb", "Sb", "Sb", "Sb", "Sb"], "cartesian_positions_angstrom": [[0.003, 7.102, -13.017], [-4.616, 4.44, -13.02], [1.542, 4.44, -13.017], [4.62, 4.443, -13.012], [0.001, 1.779, -13.015], [-1.541, 4.442, -13.02], [-3.075, 1.775, -12.968], [0.001, 7.105, -10.39], [-4.616, 4.442, -10.391], [1.539, 4.444, -10.39], [4.616, 4.445, -10.388], [-1.541, 4.443, -10.391], [-0.002, 1.78, -10.389], [-3.077, 1.778, -10.367], [3.077, 3.554, -9.775], [-6.154, 3.554, -9.776], [-0.001, 3.556, -9.775], [-1.538, 6.219, -9.773], [1.536, 6.217, -9.766], [-3.078, 3.557, -9.767], [-1.536, 0.89, -9.765], [3.077, 3.554, -7.869], [-6.153, 3.554, -7.869], [-0.0, 3.555, -7.869], [-1.538, 6.218, -7.868], [1.538, 6.218, -7.864], [-3.077, 3.556, -7.865], [-1.536, 0.89, -7.864], [1.539, 2.666, -7.259], [-3.077, 5.332, -7.255], [3.078, 5.33, -7.256], [-0.001, 5.33, -7.255], [-1.536, 7.994, -7.255], [-4.615, 2.666, -7.256], [-1.538, 2.667, -7.256], [-4.614, 2.666, -5.349], [-3.076, 5.331, -5.349], [-1.537, 2.666, -5.349], [0.001, 5.33, -5.349], [0.002, 0.001, -5.349], [1.54, 2.666, -5.351], [3.078, 5.33, -5.349], [-6.152, 3.554, -4.726], [3.077, 3.553, -4.726], [-3.076, 3.554, -4.726], [-1.538, 6.218, -4.725], [-1.537, 0.889, -4.726], [0.001, 3.553, -4.726], [1.539, 6.218, -4.726], [-6.153, 3.553, -2.831], [3.077, 3.553, -2.831], [-3.077, 3.553, -2.831], [-1.538, 6.217, -2.831], [-1.538, 0.888, -2.831], [0.0, 3.553, -2.831], [1.538, 6.217, -2.831], [0.0, 1.776, -2.204], [1.538, 4.441, -2.204], [-4.615, 4.441, -2.204], [4.615, 4.441, -2.204], [-3.077, 1.776, -2.204], [-1.538, 4.441, -2.204], [0.0, 7.105, -2.204], [0.0, 1.776, -0.317], [1.538, 4.441, -0.317], [-4.615, 4.441, -0.317], [4.615, 4.441, -0.317], [-3.077, 1.776, -0.317], [-1.538, 4.441, -0.317], [0.0, 7.105, -0.317], [-4.615, 2.664, 0.307], [-3.077, 5.329, 0.307], [-1.538, 2.664, 0.307], [0.0, 5.329, 0.307], [0.0, 0.0, 0.307], [1.538, 2.664, 0.307], [3.077, 5.329, 0.307], [-4.615, 2.664, 2.2], [-3.077, 5.329, 2.2], [-1.538, 2.664, 2.2], [0.0, 5.329, 2.2], [0.0, 0.0, 2.2], [1.538, 2.664, 2.2], [3.077, 5.329, 2.2], [0.0, 1.776, 2.831], [1.538, 4.441, 2.831], [-4.615, 4.441, 2.831], [4.615, 4.441, 2.831], [-3.077, 1.776, 2.831], [-1.538, 4.441, 2.831], [0.0, 7.105, 2.831], [0.001, 1.774, 4.725], [1.539, 4.437, 4.723], [-4.617, 4.438, 4.725], [4.615, 4.439, 4.723], [-3.078, 1.775, 4.723], [-1.538, 4.439, 4.722], [0.001, 7.105, 4.725], [-6.154, 3.55, 5.351], [3.079, 3.551, 5.349], [-3.075, 3.552, 5.347], [-1.538, 6.214, 5.347], [-1.541, 0.887, 5.348], [-0.002, 3.552, 5.348], [1.539, 6.212, 5.348], [-1.54, 6.217, 7.24], [-3.078, 3.545, 7.24], [0.003, 3.548, 7.241], [-1.536, 0.879, 7.241], [1.54, 6.217, 7.242], [3.071, 3.548, 7.242], [-6.153, 3.548, 7.256], [-4.605, 2.656, 7.853], [1.536, 2.67, 7.853], [6.145, 5.319, 7.853], [-1.539, 2.659, 7.866], [-3.077, 5.325, 7.865], [-0.0, 5.325, 7.866], [3.076, 5.325, 7.868], [-1.546, 2.656, 9.765], [0.006, 5.319, 9.764], [-3.076, 5.332, 9.764], [-4.664, 2.692, 9.775], [-7.64, 2.685, 9.775], [3.076, 5.324, 9.769], [1.534, 2.604, 9.775], [-6.154, 3.548, 10.327], [-1.53, 6.215, 10.358], [-3.085, 3.555, 10.359], [-0.004, 3.538, 10.36], [1.541, 6.223, 10.36], [3.065, 3.546, 10.36], [-1.532, 0.874, 10.361], [-1.439, 6.309, 12.566], [-3.204, 3.579, 12.567], [0.037, 3.417, 12.568], [1.504, 6.342, 12.566], [-1.404, 0.846, 12.568], [2.984, 3.45, 12.567], [-6.161, 3.565, 15.873], [-2.323, 2.211, 16.006], [-3.09, 6.234, 16.0], [0.784, 4.893, 16.001], [3.074, 5.331, 17.669], [-0.757, 6.705, 17.586], [0.015, 2.644, 17.593], [-3.892, 4.001, 17.594], [-0.761, 0.438, 20.343], [-4.622, 1.775, 20.334], [2.3, 3.11, 20.368], [-1.541, 4.462, 20.301], [0.743, 4.892, 21.988], [-3.07, 6.213, 21.993], [-2.302, 2.244, 21.944], [-6.151, 3.542, 22.004]]}, "structure_relaxed_in_r2scan": {"lattice_angstrom": [[6.153, 5.329, 0.0], [-7.692, 2.664, 0.0], [0.686, 0.268, 39.029]], "species": ["Sb", "Sb", "Sb", "Sb", "Sb", "Sb", "Sb", "Si", "Si", "Si", "Si", "Si", "Si", "Si", "C", "C", "C", "C", "C", "C", "C", "Si", "Si", "Si", "Si", "Si", "Si", "Si", "C", "C", "C", "C", "C", "C", "C", "Si", "Si", "Si", "Si", "Si", "Si", "Si", "C", "C", "C", "C", "C", "C", "C", "Si", "Si", "Si", "Si", "Si", "Si", "Si", "C", "C", "C", "C", "C", "C", "C", "Si", "Si", "Si", "Si", "Si", "Si", "Si", "C", "C", "C", "C", "C", "C", "C", "Si", "Si", "Si", "Si", "Si", "Si", "Si", "C", "C", "C", "C", "C", "C", "C", "Si", "Si", "Si", "Si", "Si", "Si", "Si", "C", "C", "C", "C", "C", "C", "C", "Si", "Si", "Si", "Si", "Si", "Si", "Si", "C", "C", "C", "C", "C", "C", "C", "Si", "Si", "Si", "Si", "Si", "Si", "Si", "C", "C", "C", "C", "C", "C", "C", "Sb", "Sb", "Sb", "Sb", "Sb", "Sb", "Sb", "Sb", "Sb", "Sb", "Sb", "Sb", "Sb", "Sb", "Sb", "Sb", "Sb", "Sb", "Sb", "Sb", "Sb", "Sb"], "cartesian_positions_angstrom": [[-0.01, 7.1, -13.012], [-4.638, 4.437, -13.009], [1.528, 4.437, -13.012], [4.605, 4.441, -13.006], [-0.021, 1.775, -13.011], [-1.56, 4.44, -13.016], [-3.092, 1.774, -12.988], [0.0, 7.105, -10.387], [-4.614, 4.44, -10.386], [1.54, 4.441, -10.386], [4.616, 4.441, -10.384], [-1.538, 4.441, -10.388], [-0.002, 1.777, -10.386], [-3.076, 1.776, -10.379], [3.077, 3.552, -9.764], [-6.153, 3.552, -9.766], [0.001, 3.553, -9.766], [-1.537, 6.216, -9.764], [1.537, 6.216, -9.762], [-3.075, 3.554, -9.762], [-1.537, 0.887, -9.76], [3.079, 3.553, -7.868], [-6.151, 3.553, -7.869], [0.002, 3.553, -7.869], [-1.536, 6.218, -7.867], [1.539, 6.217, -7.866], [-3.074, 3.554, -7.867], [-1.535, 0.888, -7.866], [1.54, 2.665, -7.25], [-3.075, 5.33, -7.249], [3.078, 5.329, -7.249], [0.002, 5.329, -7.248], [-1.535, 7.994, -7.248], [-4.613, 2.665, -7.249], [-1.536, 2.665, -7.249], [-4.613, 2.665, -5.35], [-3.075, 5.329, -5.35], [-1.537, 2.665, -5.35], [0.001, 5.329, -5.35], [0.002, -0.0, -5.35], [1.54, 2.664, -5.35], [3.078, 5.329, -5.35], [-6.152, 3.553, -4.724], [3.078, 3.553, -4.724], [-3.075, 3.553, -4.724], [-1.537, 6.217, -4.724], [-1.537, 0.888, -4.724], [0.001, 3.553, -4.724], [1.539, 6.217, -4.724], [-6.153, 3.553, -2.831], [3.077, 3.553, -2.831], [-3.077, 3.553, -2.831], [-1.538, 6.217, -2.831], [-1.538, 0.888, -2.831], [0.0, 3.553, -2.831], [1.538, 6.217, -2.831], [0.0, 1.776, -2.204], [1.538, 4.441, -2.204], [-4.615, 4.441, -2.204], [4.615, 4.441, -2.204], [-3.077, 1.776, -2.204], [-1.538, 4.441, -2.204], [0.0, 7.105, -2.204], [0.0, 1.776, -0.317], [1.538, 4.441, -0.317], [-4.615, 4.441, -0.317], [4.615, 4.441, -0.317], [-3.077, 1.776, -0.317], [-1.538, 4.441, -0.317], [0.0, 7.105, -0.317], [-4.615, 2.664, 0.307], [-3.077, 5.329, 0.307], [-1.538, 2.664, 0.307], [0.0, 5.329, 0.307], [0.0, 0.0, 0.307], [1.538, 2.664, 0.307], [3.077, 5.329, 0.307], [-4.615, 2.664, 2.2], [-3.077, 5.329, 2.2], [-1.538, 2.664, 2.2], [0.0, 5.329, 2.2], [0.0, 0.0, 2.2], [1.538, 2.664, 2.2], [3.077, 5.329, 2.2], [0.0, 1.776, 2.831], [1.538, 4.441, 2.831], [-4.615, 4.441, 2.831], [4.615, 4.441, 2.831], [-3.077, 1.776, 2.831], [-1.538, 4.441, 2.831], [0.0, 7.105, 2.831], [0.0, 1.775, 4.722], [1.537, 4.44, 4.722], [-4.616, 4.44, 4.722], [4.615, 4.44, 4.722], [-3.077, 1.776, 4.722], [-1.539, 4.44, 4.72], [-0.0, 7.105, 4.722], [-6.154, 3.551, 5.341], [3.076, 3.553, 5.341], [-3.077, 3.552, 5.34], [-1.538, 6.214, 5.34], [-1.54, 0.888, 5.341], [-0.002, 3.552, 5.341], [1.538, 6.215, 5.341], [-1.54, 6.218, 7.231], [-3.08, 3.549, 7.232], [0.001, 3.551, 7.232], [-1.537, 0.883, 7.232], [1.54, 6.22, 7.233], [3.071, 3.552, 7.233], [-6.155, 3.551, 7.238], [-4.611, 2.661, 7.846], [1.535, 2.669, 7.847], [6.148, 5.322, 7.842], [-1.54, 2.662, 7.853], [-3.079, 5.329, 7.852], [0.001, 5.328, 7.854], [3.076, 5.328, 7.856], [-1.547, 2.658, 9.747], [0.004, 5.325, 9.747], [-3.079, 5.331, 9.744], [-4.657, 2.689, 9.757], [-7.651, 2.685, 9.752], [3.077, 5.325, 9.752], [1.532, 2.611, 9.759], [-6.156, 3.548, 10.335], [-1.534, 6.222, 10.343], [-3.087, 3.557, 10.342], [-0.005, 3.544, 10.347], [1.543, 6.223, 10.351], [3.064, 3.545, 10.345], [-1.53, 0.876, 10.346], [-1.435, 6.325, 12.516], [-3.22, 3.595, 12.523], [-0.0, 3.438, 12.528], [1.529, 6.345, 12.533], [-1.397, 0.848, 12.528], [2.973, 3.443, 12.52], [-6.254, 3.546, 15.768], [-2.422, 2.207, 15.885], [-3.162, 6.201, 15.895], [0.688, 4.86, 15.877], [2.984, 5.312, 17.502], [-0.828, 6.685, 17.455], [-0.08, 2.617, 17.454], [-3.999, 3.977, 17.466], [-0.65, 0.465, 20.634], [-4.512, 1.796, 20.63], [2.405, 3.134, 20.634], [-1.438, 4.488, 20.575], [0.848, 4.907, 22.237], [-2.969, 6.233, 22.237], [-2.189, 2.273, 22.213], [-6.04, 3.575, 22.255]]}}, {"contact_face": "(10-11)", "contact_strains_percent": [6.3, -1.6], "area_angstrom2": 73.8, "formula": "C81Sb33Si81", "electron_barrier_eV": 1.75, "hole_barrier_eV": 1.15, "interface_energy_J_per_m2": 1.63, "rough_electron_barrier_at_the_opposite_face_eV": 0.48, "k_mesh": [4, 4, 1], "largest_force_eV_per_angstrom": 0.042, "relaxation_settled": true, "thickest_mixed_layer_angstrom": 0.0, "contact_atoms": 33, "contact_atoms_over_3.6_angstrom_from_the_semiconductors": 16, "structure_from_the_learned_potential": {"lattice_angstrom": [[9.23, 0.0, 0.0], [4.615, 7.993, 0.0], [-3.087, 1.699, 37.508]], "species": ["Sb", "Sb", "Sb", "Sb", "Sb", "Sb", "Sb", "Sb", "Sb", "Si", "Si", "Si", "Si", "Si", "Si", "Si", "Si", "Si", "C", "C", "C", "C", "C", "C", "C", "C", "C", "Si", "Si", "Si", "Si", "Si", "Si", "Si", "Si", "Si", "C", "C", "C", "C", "C", "C", "C", "C", "C", "Si", "Si", "Si", "Si", "Si", "Si", "Si", "Si", "Si", "C", "C", "C", "C", "C", "C", "C", "C", "C", "Si", "Si", "Si", "Si", "Si", "Si", "Si", "Si", "Si", "C", "C", "C", "C", "C", "C", "C", "C", "C", "Si", "Si", "Si", "Si", "Si", "Si", "Si", "Si", "Si", "C", "C", "C", "C", "C", "C", "C", "C", "C", "Si", "Si", "Si", "Si", "Si", "Si", "Si", "Si", "Si", "C", "C", "C", "C", "C", "C", "C", "C", "C", "Si", "Si", "Si", "Si", "Si", "Si", "Si", "Si", "Si", "C", "C", "C", "C", "C", "C", "C", "C", "C", "Si", "Si", "Si", "Si", "Si", "Si", "Si", "Si", "Si", "C", "C", "C", "C", "C", "C", "C", "C", "C", "Si", "Si", "Si", "Si", "Si", "Si", "Si", "Si", "Si", "C", "C", "C", "C", "C", "C", "C", "C", "C", "Sb", "Sb", "Sb", "Sb", "Sb", "Sb", "Sb", "Sb", "Sb", "Sb", "Sb", "Sb", "Sb", "Sb", "Sb", "Sb", "Sb", "Sb", "Sb", "Sb", "Sb", "Sb", "Sb", "Sb"], "cartesian_positions_angstrom": [[6.157, 1.774, -13.009], [9.232, 1.776, -13.041], [3.078, 1.776, -13.01], [9.233, 7.106, -13.034], [7.695, 4.441, -13.014], [10.771, 4.441, -13.013], [6.156, 7.104, -13.016], [12.31, 7.104, -13.016], [4.618, 4.439, -12.96], [9.229, 1.778, -10.399], [9.23, 7.108, -10.397], [6.152, 1.781, -10.384], [3.077, 1.781, -10.385], [7.688, 4.442, -10.387], [6.151, 7.105, -10.388], [10.771, 4.442, -10.386], [12.308, 7.105, -10.389], [4.614, 4.443, -10.356], [4.614, 0.889, -9.772], [7.692, 0.89, -9.776], [1.537, 0.891, -9.776], [9.23, 3.554, -9.776], [7.692, 6.22, -9.774], [10.767, 6.22, -9.774], [6.155, 3.554, -9.758], [3.074, 3.553, -9.759], [4.614, 6.222, -9.76], [4.616, 0.89, -7.868], [7.693, 0.891, -7.87], [7.692, 6.219, -7.869], [9.23, 3.553, -7.87], [1.537, 0.89, -7.87], [10.768, 6.219, -7.869], [6.155, 3.553, -7.86], [3.075, 3.554, -7.86], [4.616, 6.221, -7.862], [7.692, 7.996, -7.258], [6.155, 0.001, -7.257], [9.23, 5.33, -7.258], [6.155, 5.331, -7.253], [1.537, 2.665, -7.254], [4.615, 2.665, -7.252], [7.694, 2.665, -7.253], [13.845, 7.997, -7.255], [12.306, 5.332, -7.254], [0.001, 0.002, -5.35], [1.538, 2.665, -5.349], [3.077, 5.33, -5.349], [3.077, 0.001, -5.351], [4.616, 2.666, -5.348], [6.154, 5.331, -5.349], [6.154, 0.001, -5.35], [7.693, 2.665, -5.348], [9.231, 5.331, -5.351], [7.692, 0.888, -4.726], [9.23, 3.554, -4.726], [10.769, 6.218, -4.726], [1.539, 0.889, -4.726], [3.076, 3.554, -4.726], [4.615, 6.218, -4.726], [4.615, 0.888, -4.726], [6.154, 3.554, -4.726], [7.692, 6.218, -4.726], [7.692, 0.888, -2.831], [9.23, 3.553, -2.831], [10.768, 6.217, -2.831], [1.538, 0.888, -2.831], [3.077, 3.553, -2.831], [4.615, 6.217, -2.831], [4.615, 0.888, -2.831], [6.153, 3.553, -2.831], [7.692, 6.217, -2.831], [6.153, 1.776, -2.204], [7.692, 4.441, -2.204], [9.23, 7.105, -2.204], [9.23, 1.776, -2.204], [10.768, 4.441, -2.204], [12.307, 7.105, -2.204], [3.077, 1.776, -2.204], [4.615, 4.441, -2.204], [6.153, 7.105, -2.204], [6.153, 1.776, -0.317], [7.692, 4.441, -0.317], [9.23, 7.105, -0.317], [9.23, 1.776, -0.317], [10.768, 4.441, -0.317], [12.307, 7.105, -0.317], [3.077, 1.776, -0.317], [4.615, 4.441, -0.317], [6.153, 7.105, -0.317], [0.0, 0.0, 0.307], [1.538, 2.664, 0.307], [3.077, 5.329, 0.307], [3.077, 0.0, 0.307], [4.615, 2.664, 0.307], [6.153, 5.329, 0.307], [6.153, 0.0, 0.307], [7.692, 2.664, 0.307], [9.23, 5.329, 0.307], [0.0, 0.0, 2.2], [1.538, 2.664, 2.2], [3.077, 5.329, 2.2], [3.077, 0.0, 2.2], [4.615, 2.664, 2.2], [6.153, 5.329, 2.2], [6.153, 0.0, 2.2], [7.692, 2.664, 2.2], [9.23, 5.329, 2.2], [6.153, 1.776, 2.831], [7.692, 4.441, 2.831], [9.23, 7.105, 2.831], [9.23, 1.776, 2.831], [10.768, 4.441, 2.831], [12.307, 7.105, 2.831], [3.077, 1.776, 2.831], [4.615, 4.441, 2.831], [6.153, 7.105, 2.831], [6.154, 1.773, 4.723], [7.693, 4.439, 4.722], [9.232, 7.102, 4.724], [9.23, 1.774, 4.721], [10.768, 4.441, 4.724], [12.305, 7.102, 4.724], [3.078, 1.774, 4.722], [4.615, 4.439, 4.722], [6.154, 7.102, 4.721], [7.694, 0.887, 5.347], [9.23, 3.548, 5.347], [10.768, 6.215, 5.351], [1.539, 0.885, 5.347], [3.077, 3.549, 5.347], [4.617, 6.215, 5.347], [4.614, 0.886, 5.347], [6.154, 3.55, 5.349], [7.69, 6.215, 5.348], [1.539, 0.884, 7.237], [4.62, 0.884, 7.239], [7.685, 0.882, 7.239], [4.61, 6.209, 7.238], [7.695, 6.207, 7.239], [3.078, 3.553, 7.239], [9.227, 3.554, 7.239], [6.154, 3.549, 7.24], [10.769, 6.214, 7.255], [6.152, 0.006, 7.857], [3.084, 5.319, 7.857], [9.223, 5.321, 7.856], [0.001, -0.004, 7.864], [3.077, -0.006, 7.863], [1.537, 2.659, 7.862], [7.691, 2.659, 7.866], [4.616, 2.661, 7.867], [6.151, 5.325, 7.866], [-0.003, -0.005, 9.761], [7.695, 7.988, 9.761], [10.767, 7.935, 9.78], [10.768, 2.661, 9.76], [7.693, 2.66, 9.764], [4.611, 2.66, 9.765], [6.153, 5.327, 9.765], [9.277, 5.352, 9.779], [12.258, 5.352, 9.78], [10.768, 6.213, 10.33], [4.617, 0.881, 10.358], [7.687, 0.881, 10.357], [4.61, 6.212, 10.356], [7.696, 6.211, 10.358], [9.231, 3.552, 10.356], [3.073, 3.552, 10.358], [1.538, 0.882, 10.377], [6.151, 3.548, 10.379], [4.651, 0.821, 12.564], [7.66, 0.825, 12.563], [4.549, 6.211, 12.563], [7.765, 6.209, 12.563], [9.267, 3.605, 12.563], [3.042, 3.605, 12.565], [1.541, 0.879, 12.606], [6.152, 3.547, 12.605], [10.756, 6.222, 15.852], [8.446, 2.222, 15.96], [6.142, 6.213, 15.958], [3.845, 2.222, 15.959], [6.148, 3.554, 17.344], [8.48, 7.534, 17.305], [10.761, 3.586, 17.3], [13.042, 7.532, 17.306], [8.45, 4.886, 19.469], [6.142, 0.892, 19.469], [3.834, 4.882, 19.469], [1.528, 0.89, 19.478], [3.835, 2.214, 20.876], [6.142, 6.216, 20.874], [8.452, 2.218, 20.874], [10.755, 6.217, 20.844]]}, "structure_relaxed_in_r2scan": {"lattice_angstrom": [[9.23, 0.0, 0.0], [4.615, 7.993, 0.0], [-3.066, 1.684, 37.751]], "species": ["Sb", "Sb", "Sb", "Sb", "Sb", "Sb", "Sb", "Sb", "Sb", "Si", "Si", "Si", "Si", "Si", "Si", "Si", "Si", "Si", "C", "C", "C", "C", "C", "C", "C", "C", "C", "Si", "Si", "Si", "Si", "Si", "Si", "Si", "Si", "Si", "C", "C", "C", "C", "C", "C", "C", "C", "C", "Si", "Si", "Si", "Si", "Si", "Si", "Si", "Si", "Si", "C", "C", "C", "C", "C", "C", "C", "C", "C", "Si", "Si", "Si", "Si", "Si", "Si", "Si", "Si", "Si", "C", "C", "C", "C", "C", "C", "C", "C", "C", "Si", "Si", "Si", "Si", "Si", "Si", "Si", "Si", "Si", "C", "C", "C", "C", "C", "C", "C", "C", "C", "Si", "Si", "Si", "Si", "Si", "Si", "Si", "Si", "Si", "C", "C", "C", "C", "C", "C", "C", "C", "C", "Si", "Si", "Si", "Si", "Si", "Si", "Si", "Si", "Si", "C", "C", "C", "C", "C", "C", "C", "C", "C", "Si", "Si", "Si", "Si", "Si", "Si", "Si", "Si", "Si", "C", "C", "C", "C", "C", "C", "C", "C", "C", "Si", "Si", "Si", "Si", "Si", "Si", "Si", "Si", "Si", "C", "C", "C", "C", "C", "C", "C", "C", "C", "Sb", "Sb", "Sb", "Sb", "Sb", "Sb", "Sb", "Sb", "Sb", "Sb", "Sb", "Sb", "Sb", "Sb", "Sb", "Sb", "Sb", "Sb", "Sb", "Sb", "Sb", "Sb", "Sb", "Sb"], "cartesian_positions_angstrom": [[6.154, 1.779, -13.021], [9.232, 1.777, -13.034], [3.08, 1.782, -13.019], [9.23, 7.107, -13.026], [7.698, 4.442, -13.024], [10.776, 4.44, -13.019], [6.155, 7.11, -13.025], [12.307, 7.105, -13.024], [4.623, 4.445, -13.002], [9.229, 1.777, -10.392], [9.229, 7.104, -10.389], [6.153, 1.779, -10.386], [3.077, 1.779, -10.384], [7.689, 4.44, -10.387], [6.151, 7.103, -10.387], [10.77, 4.44, -10.386], [12.307, 7.103, -10.387], [4.615, 4.441, -10.377], [4.615, 0.887, -9.768], [7.692, 0.888, -9.769], [1.537, 0.888, -9.77], [9.23, 3.552, -9.77], [7.691, 6.216, -9.767], [10.768, 6.216, -9.768], [6.154, 3.553, -9.759], [3.075, 3.554, -9.761], [4.614, 6.219, -9.76], [4.614, 0.888, -7.869], [7.692, 0.888, -7.869], [7.691, 6.217, -7.868], [9.23, 3.55, -7.87], [1.537, 0.888, -7.87], [10.768, 6.217, -7.869], [6.153, 3.551, -7.865], [3.076, 3.551, -7.866], [4.614, 6.218, -7.865], [7.69, 7.994, -7.252], [6.153, -0.0, -7.252], [9.229, 5.327, -7.252], [6.153, 5.328, -7.25], [1.537, 2.663, -7.25], [4.613, 2.663, -7.249], [7.692, 2.664, -7.25], [13.844, 7.994, -7.25], [12.305, 5.328, -7.25], [-0.001, 0.0, -5.35], [1.537, 2.664, -5.35], [3.076, 5.329, -5.35], [3.076, -0.001, -5.35], [4.615, 2.664, -5.35], [6.153, 5.329, -5.35], [6.152, -0.0, -5.351], [7.691, 2.664, -5.35], [9.229, 5.328, -5.351], [7.691, 0.888, -4.725], [9.229, 3.553, -4.725], [10.767, 6.217, -4.726], [1.538, 0.888, -4.725], [3.076, 3.552, -4.725], [4.614, 6.217, -4.725], [4.614, 0.887, -4.725], [6.153, 3.552, -4.725], [7.692, 6.217, -4.725], [7.692, 0.888, -2.831], [9.23, 3.553, -2.831], [10.768, 6.217, -2.831], [1.538, 0.888, -2.831], [3.077, 3.553, -2.831], [4.615, 6.217, -2.831], [4.615, 0.888, -2.831], [6.153, 3.553, -2.831], [7.692, 6.217, -2.831], [6.153, 1.776, -2.204], [7.692, 4.441, -2.204], [9.23, 7.105, -2.204], [9.23, 1.776, -2.204], [10.768, 4.441, -2.204], [12.307, 7.105, -2.204], [3.077, 1.776, -2.204], [4.615, 4.441, -2.204], [6.153, 7.105, -2.204], [6.153, 1.776, -0.317], [7.692, 4.441, -0.317], [9.23, 7.105, -0.317], [9.23, 1.776, -0.317], [10.768, 4.441, -0.317], [12.307, 7.105, -0.317], [3.077, 1.776, -0.317], [4.615, 4.441, -0.317], [6.153, 7.105, -0.317], [0.0, 0.0, 0.307], [1.538, 2.664, 0.307], [3.077, 5.329, 0.307], [3.077, 0.0, 0.307], [4.615, 2.664, 0.307], [6.153, 5.329, 0.307], [6.153, 0.0, 0.307], [7.692, 2.664, 0.307], [9.23, 5.329, 0.307], [0.0, 0.0, 2.2], [1.538, 2.664, 2.2], [3.077, 5.329, 2.2], [3.077, 0.0, 2.2], [4.615, 2.664, 2.2], [6.153, 5.329, 2.2], [6.153, 0.0, 2.2], [7.692, 2.664, 2.2], [9.23, 5.329, 2.2], [6.153, 1.776, 2.831], [7.692, 4.441, 2.831], [9.23, 7.105, 2.831], [9.23, 1.776, 2.831], [10.768, 4.441, 2.831], [12.307, 7.105, 2.831], [3.077, 1.776, 2.831], [4.615, 4.441, 2.831], [6.153, 7.105, 2.831], [6.152, 1.776, 4.725], [7.693, 4.441, 4.724], [9.229, 7.105, 4.725], [9.228, 1.776, 4.722], [10.768, 4.442, 4.725], [12.304, 7.103, 4.725], [3.074, 1.775, 4.722], [4.612, 4.44, 4.725], [6.152, 7.105, 4.722], [7.691, 0.888, 5.346], [9.23, 3.55, 5.345], [10.766, 6.217, 5.345], [1.535, 0.887, 5.345], [3.074, 3.548, 5.344], [4.616, 6.217, 5.346], [4.611, 0.889, 5.344], [6.154, 3.554, 5.348], [7.688, 6.218, 5.345], [1.532, 0.885, 7.236], [4.617, 0.889, 7.238], [7.682, 0.887, 7.241], [4.609, 6.21, 7.241], [7.691, 6.213, 7.239], [3.077, 3.555, 7.238], [9.225, 3.556, 7.239], [6.155, 3.554, 7.241], [10.763, 6.215, 7.247], [6.146, 0.005, 7.85], [3.078, 5.322, 7.85], [9.219, 5.323, 7.849], [-0.007, -0.003, 7.862], [3.071, 0.002, 7.859], [1.536, 2.659, 7.858], [7.69, 2.664, 7.868], [4.619, 2.668, 7.86], [6.151, 5.328, 7.868], [-0.013, -0.006, 9.76], [7.689, 7.996, 9.755], [10.763, 7.94, 9.767], [10.768, 2.661, 9.754], [7.698, 2.666, 9.77], [4.624, 2.671, 9.754], [6.157, 5.335, 9.769], [9.277, 5.358, 9.763], [12.257, 5.353, 9.767], [10.767, 6.217, 10.337], [4.614, 0.894, 10.344], [7.676, 0.883, 10.358], [4.602, 6.208, 10.357], [7.704, 6.223, 10.357], [9.241, 3.562, 10.356], [3.079, 3.551, 10.344], [1.526, 0.882, 10.382], [6.163, 3.559, 10.39], [4.607, 0.901, 12.524], [7.579, 0.772, 12.544], [4.457, 6.179, 12.543], [7.855, 6.261, 12.54], [9.348, 3.674, 12.54], [3.082, 3.541, 12.524], [1.457, 0.842, 12.599], [6.233, 3.6, 12.604], [10.741, 6.209, 15.859], [8.421, 2.208, 15.917], [6.117, 6.2, 15.912], [3.814, 2.21, 15.945], [6.127, 3.546, 17.337], [8.456, 7.517, 17.307], [10.734, 3.577, 17.308], [13.041, 7.535, 17.306], [8.52, 4.925, 19.552], [6.202, 0.924, 19.541], [3.894, 4.921, 19.551], [1.589, 0.927, 19.558], [3.913, 2.263, 20.961], [6.213, 6.26, 20.955], [8.517, 2.258, 20.956], [10.827, 6.263, 20.96]]}}, {"contact_face": "(0001)", "contact_strains_percent": [6.3, 6.3], "area_angstrom2": 73.8, "formula": "C81Sb33Si81", "electron_barrier_eV": 1.75, "hole_barrier_eV": 1.16, "interface_energy_J_per_m2": 1.49, "rough_electron_barrier_at_the_opposite_face_eV": 0.49, "k_mesh": [4, 4, 1], "largest_force_eV_per_angstrom": 0.057, "relaxation_settled": true, "thickest_mixed_layer_angstrom": 0.0, "contact_atoms": 33, "contact_atoms_over_3.6_angstrom_from_the_semiconductors": 16, "structure_from_the_learned_potential": {"lattice_angstrom": [[9.23, 0.0, 0.0], [4.615, 7.993, 0.0], [-0.803, -2.285, 37.498]], "species": ["Sb", "Sb", "Sb", "Sb", "Sb", "Sb", "Sb", "Sb", "Sb", "Si", "Si", "Si", "Si", "Si", "Si", "Si", "Si", "Si", "C", "C", "C", "C", "C", "C", "C", "C", "C", "Si", "Si", "Si", "Si", "Si", "Si", "Si", "Si", "Si", "C", "C", "C", "C", "C", "C", "C", "C", "C", "Si", "Si", "Si", "Si", "Si", "Si", "Si", "Si", "Si", "C", "C", "C", "C", "C", "C", "C", "C", "C", "Si", "Si", "Si", "Si", "Si", "Si", "Si", "Si", "Si", "C", "C", "C", "C", "C", "C", "C", "C", "C", "Si", "Si", "Si", "Si", "Si", "Si", "Si", "Si", "Si", "C", "C", "C", "C", "C", "C", "C", "C", "C", "Si", "Si", "Si", "Si", "Si", "Si", "Si", "Si", "Si", "C", "C", "C", "C", "C", "C", "C", "C", "C", "Si", "Si", "Si", "Si", "Si", "Si", "Si", "Si", "Si", "C", "C", "C", "C", "C", "C", "C", "C", "C", "Si", "Si", "Si", "Si", "Si", "Si", "Si", "Si", "Si", "C", "C", "C", "C", "C", "C", "C", "C", "C", "Si", "Si", "Si", "Si", "Si", "Si", "Si", "Si", "Si", "C", "C", "C", "C", "C", "C", "C", "C", "C", "Sb", "Sb", "Sb", "Sb", "Sb", "Sb", "Sb", "Sb", "Sb", "Sb", "Sb", "Sb", "Sb", "Sb", "Sb", "Sb", "Sb", "Sb", "Sb", "Sb", "Sb", "Sb", "Sb", "Sb"], "cartesian_positions_angstrom": [[10.771, 4.442, -13.036], [6.156, 1.778, -13.035], [12.309, 7.106, -13.01], [9.234, 1.777, -13.013], [4.616, 4.441, -13.008], [7.695, 4.441, -13.009], [3.078, 1.776, -13.017], [9.232, 7.105, -13.013], [6.155, 7.104, -12.96], [10.768, 4.443, -10.398], [6.153, 1.779, -10.396], [12.309, 7.107, -10.384], [9.231, 1.777, -10.386], [4.615, 4.446, -10.384], [7.691, 4.446, -10.385], [3.074, 1.776, -10.388], [9.227, 7.107, -10.386], [6.153, 7.107, -10.356], [7.69, 0.891, -9.772], [9.231, 3.556, -9.774], [3.075, 3.555, -9.774], [10.768, 6.218, -9.774], [6.153, 3.554, -9.772], [4.616, 0.891, -9.774], [4.613, 6.218, -9.758], [1.538, 0.893, -9.759], [7.694, 6.218, -9.758], [9.231, 3.555, -7.868], [3.076, 3.555, -7.869], [7.692, 0.89, -7.868], [10.769, 6.218, -7.868], [6.153, 3.554, -7.867], [4.616, 0.89, -7.869], [4.614, 6.218, -7.86], [1.539, 0.892, -7.86], [7.694, 6.218, -7.86], [4.615, 2.666, -7.257], [10.769, 7.995, -7.257], [7.692, 2.666, -7.256], [10.769, 2.668, -7.253], [9.232, 5.33, -7.253], [9.23, 0.002, -7.252], [3.075, 5.33, -7.253], [6.154, 5.329, -7.252], [7.693, 7.996, -7.253], [0.001, 0.001, -5.348], [1.54, 2.666, -5.348], [3.077, 5.329, -5.348], [3.078, 0.002, -5.348], [4.616, 2.665, -5.35], [6.154, 5.329, -5.348], [6.154, 0.001, -5.35], [7.693, 2.666, -5.349], [9.232, 5.33, -5.348], [7.692, 0.889, -4.725], [9.231, 3.553, -4.725], [10.769, 6.218, -4.725], [1.539, 0.889, -4.725], [3.078, 3.553, -4.724], [4.615, 6.217, -4.725], [4.616, 0.889, -4.725], [6.154, 3.553, -4.725], [7.693, 6.218, -4.725], [7.692, 0.888, -2.831], [9.23, 3.553, -2.831], [10.768, 6.217, -2.831], [1.538, 0.888, -2.831], [3.077, 3.553, -2.831], [4.615, 6.217, -2.831], [4.615, 0.888, -2.831], [6.153, 3.553, -2.831], [7.692, 6.217, -2.831], [6.153, 1.776, -2.204], [7.692, 4.441, -2.204], [9.23, 7.105, -2.204], [9.23, 1.776, -2.204], [10.768, 4.441, -2.204], [12.307, 7.105, -2.204], [3.077, 1.776, -2.204], [4.615, 4.441, -2.204], [6.153, 7.105, -2.204], [6.153, 1.776, -0.317], [7.692, 4.441, -0.317], [9.23, 7.105, -0.317], [9.23, 1.776, -0.317], [10.768, 4.441, -0.317], [12.307, 7.105, -0.317], [3.077, 1.776, -0.317], [4.615, 4.441, -0.317], [6.153, 7.105, -0.317], [0.0, 0.0, 0.307], [1.538, 2.664, 0.307], [3.077, 5.329, 0.307], [3.077, 0.0, 0.307], [4.615, 2.664, 0.307], [6.153, 5.329, 0.307], [6.153, 0.0, 0.307], [7.692, 2.664, 0.307], [9.23, 5.329, 0.307], [0.0, 0.0, 2.2], [1.538, 2.664, 2.2], [3.077, 5.329, 2.2], [3.077, 0.0, 2.2], [4.615, 2.664, 2.2], [6.153, 5.329, 2.2], [6.153, 0.0, 2.2], [7.692, 2.664, 2.2], [9.23, 5.329, 2.2], [6.153, 1.776, 2.831], [7.692, 4.441, 2.831], [9.23, 7.105, 2.831], [9.23, 1.776, 2.831], [10.768, 4.441, 2.831], [12.307, 7.105, 2.831], [3.077, 1.776, 2.831], [4.615, 4.441, 2.831], [6.153, 7.105, 2.831], [6.155, 1.773, 4.724], [7.692, 4.438, 4.722], [9.231, 7.104, 4.722], [9.228, 1.773, 4.724], [10.768, 4.439, 4.721], [12.307, 7.105, 4.724], [3.077, 1.774, 4.721], [4.616, 4.439, 4.721], [6.152, 7.104, 4.722], [7.691, 0.886, 5.351], [9.231, 3.551, 5.348], [10.768, 6.213, 5.348], [1.54, 0.887, 5.348], [3.077, 3.55, 5.347], [4.615, 6.213, 5.348], [4.613, 0.887, 5.348], [6.152, 3.551, 5.348], [7.692, 6.215, 5.349], [3.077, 3.549, 7.236], [1.535, 0.88, 7.239], [9.224, 3.548, 7.239], [10.766, 6.219, 7.239], [4.618, 0.88, 7.239], [4.617, 6.219, 7.239], [6.159, 3.548, 7.239], [7.691, 6.213, 7.239], [7.691, 0.884, 7.254], [7.692, 2.669, 7.856], [4.622, 7.985, 7.856], [10.76, 7.985, 7.856], [1.539, 2.661, 7.862], [12.306, 5.324, 7.862], [4.614, 2.661, 7.863], [9.229, 5.325, 7.866], [6.154, 5.325, 7.866], [3.076, -0.005, 7.866], [1.536, 2.659, 9.759], [12.306, 5.328, 9.759], [4.618, 2.658, 9.76], [3.076, -0.002, 9.764], [9.232, 5.323, 9.764], [6.151, 5.323, 9.764], [7.691, 2.606, 9.779], [6.2, 0.022, 9.778], [9.182, 0.023, 9.778], [7.691, 0.883, 10.328], [9.226, 3.545, 10.356], [10.769, 6.216, 10.355], [4.613, 6.217, 10.356], [1.533, 0.882, 10.356], [6.156, 3.545, 10.357], [4.619, 0.882, 10.357], [3.076, 3.548, 10.374], [7.69, 6.213, 10.378], [9.198, 3.487, 12.563], [10.806, 6.271, 12.563], [4.58, 6.271, 12.563], [6.189, 3.484, 12.564], [1.472, 0.882, 12.563], [4.687, 0.88, 12.563], [3.079, 3.545, 12.598], [7.69, 6.21, 12.608], [3.068, 0.899, 15.948], [5.369, 4.882, 15.955], [7.688, 0.893, 15.826], [9.999, 4.88, 15.947], [7.687, 3.517, 17.29], [10.026, 7.572, 17.287], [3.066, 3.554, 17.332], [5.344, 7.576, 17.289], [9.982, 2.21, 19.483], [12.289, 6.225, 19.459], [5.383, 2.199, 19.46], [7.693, 6.217, 19.449], [5.384, 4.888, 20.817], [3.074, 0.867, 20.867], [9.98, 4.896, 20.868], [7.672, 0.878, 20.881]]}, "structure_relaxed_in_r2scan": {"lattice_angstrom": [[9.23, 0.0, 0.0], [4.615, 7.993, 0.0], [-0.812, -2.312, 37.733]], "species": ["Sb", "Sb", "Sb", "Sb", "Sb", "Sb", "Sb", "Sb", "Sb", "Si", "Si", "Si", "Si", "Si", "Si", "Si", "Si", "Si", "C", "C", "C", "C", "C", "C", "C", "C", "C", "Si", "Si", "Si", "Si", "Si", "Si", "Si", "Si", "Si", "C", "C", "C", "C", "C", "C", "C", "C", "C", "Si", "Si", "Si", "Si", "Si", "Si", "Si", "Si", "Si", "C", "C", "C", "C", "C", "C", "C", "C", "C", "Si", "Si", "Si", "Si", "Si", "Si", "Si", "Si", "Si", "C", "C", "C", "C", "C", "C", "C", "C", "C", "Si", "Si", "Si", "Si", "Si", "Si", "Si", "Si", "Si", "C", "C", "C", "C", "C", "C", "C", "C", "C", "Si", "Si", "Si", "Si", "Si", "Si", "Si", "Si", "Si", "C", "C", "C", "C", "C", "C", "C", "C", "C", "Si", "Si", "Si", "Si", "Si", "Si", "Si", "Si", "Si", "C", "C", "C", "C", "C", "C", "C", "C", "C", "Si", "Si", "Si", "Si", "Si", "Si", "Si", "Si", "Si", "C", "C", "C", "C", "C", "C", "C", "C", "C", "Si", "Si", "Si", "Si", "Si", "Si", "Si", "Si", "Si", "C", "C", "C", "C", "C", "C", "C", "C", "C", "Sb", "Sb", "Sb", "Sb", "Sb", "Sb", "Sb", "Sb", "Sb", "Sb", "Sb", "Sb", "Sb", "Sb", "Sb", "Sb", "Sb", "Sb", "Sb", "Sb", "Sb", "Sb", "Sb", "Sb"], "cartesian_positions_angstrom": [[10.77, 4.445, -13.031], [6.152, 1.777, -13.032], [12.311, 7.108, -13.023], [9.231, 1.78, -13.028], [4.616, 4.446, -13.024], [7.692, 4.443, -13.022], [3.079, 1.782, -13.025], [9.234, 7.106, -13.021], [6.16, 7.111, -13.004], [10.768, 4.44, -10.391], [6.153, 1.777, -10.391], [12.309, 7.105, -10.386], [9.23, 1.775, -10.39], [4.615, 4.443, -10.388], [7.69, 4.441, -10.387], [3.074, 1.776, -10.389], [9.228, 7.104, -10.386], [6.152, 7.105, -10.377], [7.691, 0.888, -9.769], [9.23, 3.552, -9.77], [3.076, 3.553, -9.77], [10.769, 6.216, -9.77], [6.152, 3.552, -9.768], [4.614, 0.889, -9.771], [4.613, 6.216, -9.76], [1.537, 0.89, -9.764], [7.692, 6.215, -9.763], [9.229, 3.553, -7.871], [3.074, 3.552, -7.87], [7.69, 0.887, -7.87], [10.768, 6.215, -7.87], [6.153, 3.552, -7.87], [4.614, 0.888, -7.871], [4.613, 6.216, -7.865], [1.538, 0.887, -7.868], [7.69, 6.215, -7.868], [4.613, 2.664, -7.252], [10.765, 7.992, -7.253], [7.691, 2.663, -7.252], [10.766, 2.664, -7.252], [9.229, 5.329, -7.251], [9.228, 0.0, -7.249], [3.075, 5.327, -7.249], [6.152, 5.327, -7.249], [7.691, 7.991, -7.251], [-0.001, 0.0, -5.349], [1.537, 2.664, -5.352], [3.074, 5.328, -5.349], [3.076, 0.0, -5.351], [4.614, 2.663, -5.352], [6.153, 5.328, -5.348], [6.152, -0.0, -5.352], [7.691, 2.664, -5.351], [9.23, 5.327, -5.351], [7.69, 0.888, -4.725], [9.229, 3.552, -4.725], [10.766, 6.218, -4.725], [1.538, 0.889, -4.725], [3.076, 3.551, -4.725], [4.613, 6.216, -4.726], [4.614, 0.887, -4.725], [6.152, 3.551, -4.726], [7.693, 6.218, -4.726], [7.692, 0.888, -2.831], [9.23, 3.553, -2.831], [10.768, 6.217, -2.831], [1.538, 0.888, -2.831], [3.077, 3.553, -2.831], [4.615, 6.217, -2.831], [4.615, 0.888, -2.831], [6.153, 3.553, -2.831], [7.692, 6.217, -2.831], [6.153, 1.776, -2.204], [7.692, 4.441, -2.204], [9.23, 7.105, -2.204], [9.23, 1.776, -2.204], [10.768, 4.441, -2.204], [12.307, 7.105, -2.204], [3.077, 1.776, -2.204], [4.615, 4.441, -2.204], [6.153, 7.105, -2.204], [6.153, 1.776, -0.317], [7.692, 4.441, -0.317], [9.23, 7.105, -0.317], [9.23, 1.776, -0.317], [10.768, 4.441, -0.317], [12.307, 7.105, -0.317], [3.077, 1.776, -0.317], [4.615, 4.441, -0.317], [6.153, 7.105, -0.317], [0.0, 0.0, 0.307], [1.538, 2.664, 0.307], [3.077, 5.329, 0.307], [3.077, 0.0, 0.307], [4.615, 2.664, 0.307], [6.153, 5.329, 0.307], [6.153, 0.0, 0.307], [7.692, 2.664, 0.307], [9.23, 5.329, 0.307], [0.0, 0.0, 2.2], [1.538, 2.664, 2.2], [3.077, 5.329, 2.2], [3.077, 0.0, 2.2], [4.615, 2.664, 2.2], [6.153, 5.329, 2.2], [6.153, 0.0, 2.2], [7.692, 2.664, 2.2], [9.23, 5.329, 2.2], [6.153, 1.776, 2.831], [7.692, 4.441, 2.831], [9.23, 7.105, 2.831], [9.23, 1.776, 2.831], [10.768, 4.441, 2.831], [12.307, 7.105, 2.831], [3.077, 1.776, 2.831], [4.615, 4.441, 2.831], [6.153, 7.105, 2.831], [6.156, 1.776, 4.725], [7.692, 4.442, 4.725], [9.233, 7.108, 4.724], [9.23, 1.777, 4.726], [10.769, 4.442, 4.722], [12.307, 7.108, 4.725], [3.077, 1.776, 4.722], [4.615, 4.442, 4.722], [6.155, 7.106, 4.725], [7.693, 0.889, 5.347], [9.232, 3.555, 5.347], [10.769, 6.215, 5.346], [1.54, 0.89, 5.347], [3.076, 3.552, 5.343], [4.615, 6.216, 5.344], [4.614, 0.892, 5.346], [6.151, 3.554, 5.344], [7.696, 6.22, 5.348], [3.075, 3.552, 7.234], [1.537, 0.884, 7.242], [9.225, 3.555, 7.242], [10.768, 6.222, 7.24], [4.618, 0.887, 7.24], [4.62, 6.222, 7.237], [6.159, 3.556, 7.237], [7.697, 6.222, 7.242], [7.691, 0.889, 7.248], [7.689, 2.673, 7.85], [4.62, 7.988, 7.85], [10.761, 7.99, 7.85], [1.537, 2.665, 7.861], [12.309, 5.326, 7.857], [4.613, 2.67, 7.857], [9.232, 5.332, 7.871], [6.162, 5.334, 7.861], [3.08, 0.002, 7.871], [1.528, 2.66, 9.759], [12.311, 5.329, 9.753], [4.617, 2.67, 9.753], [3.084, 0.009, 9.773], [9.24, 5.333, 9.773], [6.166, 5.338, 9.756], [7.691, 2.615, 9.766], [6.207, 0.032, 9.764], [9.186, 0.026, 9.766], [7.697, 0.892, 10.339], [9.22, 3.549, 10.361], [10.784, 6.23, 10.356], [4.622, 6.219, 10.346], [1.53, 0.883, 10.361], [6.158, 3.56, 10.346], [4.633, 0.897, 10.357], [3.068, 3.549, 10.377], [7.705, 6.226, 10.394], [9.124, 3.441, 12.547], [10.895, 6.346, 12.54], [4.628, 6.209, 12.525], [6.152, 3.57, 12.526], [1.389, 0.853, 12.547], [4.788, 0.936, 12.54], [3.0, 3.51, 12.591], [7.779, 6.268, 12.612], [3.095, 0.912, 15.912], [5.399, 4.899, 15.944], [7.702, 0.9, 15.847], [10.022, 4.897, 15.909], [7.711, 3.529, 17.304], [10.025, 7.568, 17.304], [3.081, 3.563, 17.328], [5.368, 7.587, 17.3], [9.924, 2.179, 19.555], [12.232, 6.191, 19.543], [5.319, 2.173, 19.547], [7.622, 6.183, 19.54], [5.305, 4.845, 20.938], [3.001, 0.837, 20.958], [9.914, 4.853, 20.945], [7.614, 0.845, 20.965]]}}], "run_times": ["structure search with the learned potential PET-MAD, 3 runs (155 to 195 atoms): 607 to 1,062 s each on 16 vCPUs (AMD EPYC).", "r²SCAN relaxation in our DFT code, 3 runs (155 to 195 atoms): 110 to 279 s each on 16 vCPUs (AMD EPYC).", "r²SCAN single point in our DFT code (155 atoms): 466 s on 16 vCPUs (AMD EPYC).", "r²SCAN single point in our DFT code, 2 runs (195 atoms): 274 to 278 s each on 16 vCPUs (AMD EPYC)."]}